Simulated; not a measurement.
{"formula": "Mg(NH3)2Cl2", "space_group": "C2/m", "property": "relaxed structure and formation energy", "method": {"name": "r²SCAN+rVV10", "program": "dft", "known_error": "On molecular and organic crystals with hydrogen in our tests, none with a Hubbard U, it put 14 formation energies 0.1 eV per atom below their measured enthalpies, and made volumes 5% too small, on average. Its competing phases and elements may have used any of our builds. Put on one zero, their energies agreed within 0.13 meV per atom in nine of ten, but about one magnetic run in fifty ended in another state."}, "notes": ["The hull is built from a list of measured and predicted phases of these elements, in the same method. Most of those were relaxed by a learned potential and then loosely by DFT, which in a few left the potential's cell as it was.", "The formation energy leaves out zero-point energy, which matters with so much hydrogen, and in our tests those of compounds rich in N–H bonds lay 0.06 to 0.19 eV per atom below their measured enthalpies.", "A label such as H1 counts that element's sites, in the structure's order.", "The formation energy is relative to hcp Mg, N₂ molecules, H₂ molecules and Cl₂ molecules.", "The gap in r²SCAN+rVV10 is typically 20 to 30% too narrow, by our tests."], "structure": {"cell": {"a": 8.066, "b": 8.049, "c": 3.724, "beta": 90.97}, "sites": [["Mg", "2a", 0, 0, 0], ["N", "4i", 0.2654, 0, 0.0079], ["H", "4i", 0.316, 0, 0.7599], ["H", "8j", 0.1851, 0.3989, 0.8645], ["Cl", "4h", 0, 0.2162, 0.5]], "relaxed_in": "r²SCAN+rVV10", "before_relaxation": {"source": "a calculated one from the Materials Project", "space_group": "C2", "cell": {"a": 8.473, "b": 8.764, "c": 3.749, "beta": 93.45}, "sites": [["Mg", "2a", 0, 0, 0], ["N", "4c", 0.2422, 0.5066, 0.9625], ["H", "4c", 0.1896, 0.4083, 0.865], ["H", "4c", 0.1947, 0.5278, 0.2013], ["H", "4c", 0.2017, 0.5937, 0.7983], ["Cl", "2b", 0, 0.2041, 0.5], ["Cl", "2b", 0, 0.7994, 0.5]]}}, "values": {"formation_energy_eV_per_atom": -0.971, "energy_above_hull_meV_per_atom": 0, "cohesive_energy_eV_per_atom": 3.52, "band_gap_eV": 5.49, "gap_is_direct": true, "least_direct_gap_eV": 5.49, "density_g_per_cm3": 1.78, "volume_Å3_per_atom": 10.99, "magnetic_order": "none", "dimensions_of_bonding": 1, "is_polar": false, "nearest_neighbours_Å": {"N–H": 1.02, "Mg–N": 2.14, "H–Cl": 2.48}, "neighbours": {"Mg": "2 N at 2.14 Å (180° apart) and 4 Cl at 2.55 Å [MgN₂Cl₄ octahedron, angles 86 to 94°]", "N": "3 H at 1.02 Å and 1 Mg at 2.14 Å", "H1": "1 N at 1.02 Å, facing 1 N at 2.82 Å (N–H···N 148°, beyond van der Waals contact)", "H2": "1 N at 1.02 Å, facing 1 Cl at 2.48 Å (N–H···Cl 163°)", "Cl": "2 H at 2.48 Å (bonded to other atoms) and 2 Mg at 2.55 Å (Mg–Cl–Mg 94°)"}, "shortest_distances_of_other_pairs_Å": {"Mg–Mg": 3.72}, "lowest_mixture_of_other_formulas": [{"formula": "NH4Cl", "space_group": "P-43m", "share_of_atoms": 0.545, "formation_energy_eV_per_atom": -0.706, "structure_is_from": "the Materials Project"}, {"formula": "Mg(NH2)2", "space_group": "I4_1/acd", "share_of_atoms": 0.318, "formation_energy_eV_per_atom": -0.614}, {"formula": "MgCl2", "space_group": "R-3m", "share_of_atoms": 0.136, "formation_energy_eV_per_atom": -2.229, "structure_is_from": "the Materials Project"}], "energy_above_that_mixture_meV_per_atom": -86}, "measured": ["Measured on MgCl2(NH3)2 (Cmmm): formation enthalpy -895.3 kJ/mol (single crystal)."], "notes_on_the_results": {"notes": ["DFT reaches this structure both by itself and after a learned potential has taken the relaxation's first steps. No distortion of lower symmetry was looked for, except any that an order of spins or orbitals brings, so the crystal may be unstable against one.", "The crystal's relaxation began in space group C2 with 11 atoms in the primitive cell, and ended within 0.03 Å of the higher symmetry of space group C2/m.", "Through its 2 N and 4 Cl, Mg shares edges with 2 Mg.", "The strongest bonds, judged by their lengths, form chains, and the shortest contact between those is H–Cl at 2.48 Å. Between atoms other than H it is N–Cl at 3.47 Å.", "Another structure of this formula, one from the Materials Project in space group Imma, lies 1 meV per atom below the crystal, which counts as a tie, and has nearly the same volume.", "No moments survive from a start with parallel spins.", "The band gap is direct, at Γ."]}, "run_times": {"relaxation_and_ground_state": ["The learned potential PET-MAD, first guess at the structure, which DFT may not use (11 atoms): 8 s on 4 vCPUs (AMD EPYC).", "r²SCAN+rVV10 single point, 2 runs (11 atoms, 72 k-points, spin-polarised): 13 to 15 s each on 4 vCPUs (Intel Xeon).", "r²SCAN+rVV10 relaxation, 2 runs (11 atoms): 7 s (320 k-points, 2 steps) and 15 s (72 k-points, 10 steps) on 16 vCPUs (Intel Xeon).", "r²SCAN+rVV10 relaxation, 2 runs (11 atoms, 48 k-points): 7 s (2 steps) and 13 s (7 steps) on 4 vCPUs (Intel Xeon).", "r²SCAN+rVV10 single point with band energies (11 atoms, 72 k-points, bands at 151 k-points): 5 s on 16 vCPUs (Intel Xeon).", "r²SCAN+rVV10 single point with band energies (11 atoms, 72 k-points, bands at 5 k-points): 8 s on 4 vCPUs (Intel Xeon).", "Together these used 11 vCPU-minutes."]}}